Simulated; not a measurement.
{"material": "amorphous SiO₂/largely crystalline HfO₂ with an oxide layer of 75% U and 25% Al", "family": "dipole layers between amorphous silica and largely crystalline hafnia", "design": {"dopant": "U", "codopant": "Al", "share": 25}, "added_cations_1e14_per_cm2": {"Al": 1.81, "U": 5.44}, "method": "Learned potentials made this structure. NEP89 quenched the two films, and PET-MAD relaxed them, and then, with every mass set to 25 u, melted the middle of the stack at 5000 K, held it at 3200 K for 4.5 ps, cooled it to 1400 K in 9 ps and then to 100 K, and relaxed it. r²SCAN at 500 eV (PAW, Γ point, dipole correction) then relaxed it for up to 12 steps, towards 0.12 eV/Å. Atoms tagged 0 stayed where the potentials put them, and those tagged 2 moved as one body. The undoped stacks' and crystalline oxides' values were calculated beforehand in the DFT code, with the same PAW files. A threshold shift is the vacuum step of a blank, which is the same stack with a layer of HfO₂, less this stack's.", "check_against_measurements": "This method missed its check: for six elements, differences between mean shifts were 0.32 V off, where 0.25 was allowed and predicting no change gives 0.44. That supports a large change's direction, and not its size. The other quantities are unchecked. Measured with Al alone, in other stacks: +40 mV for each 10¹⁴/cm² (Suarez-Segovia et al., IEEE Electron Device Letters), and +0.12 V for 0.56 nm of its oxide (Zheng et al., IEEE Transactions on Electron Devices, 2022). No measured shift was compared for U.", "limits": "There is no silicon channel, gate metal or fixed charge, and the layer was put at the interface by hand. The potentials have no explicit long-range electrostatics. PET-MAD's energies favour large dipoles more than r²SCAN's do, so it probably exaggerates differences between layers. The slab's free faces can set its gap. The melt's height is fixed by an assumed volume for each oxide, which the added thickness mostly repeats.", "note": "This is one small glass. Its step scatters from glass to glass by 0.6 to 1.2 V, depending on the layer, so only the mean of many is a prediction. A state's shares are as the DFT code divides it among the atoms, and another division would give other shares.", "zero_of_the_shifts": "The blank only adds HfO₂ to HfO₂, which should shift nothing, yet its vacuum step lies 0.26 ± 0.05 V from that of the stack with no layer, for an unknown cause. So the zero of these shifts is unsure by about that much, and those from the blank were mostly more negative than the measured ones. This layer's mean shift is negative from the blank and positive from the stack with no layer, so the calculation doesn't show which way it moves a threshold.", "threshold_shift_of_all_cells_V": {"mean": -0.113, "standard_error": 0.063, "cells": 118, "mean_from_the_stack_with_no_layer": 0.161}, "r2SCAN": {"vacuum_step_hafnia_less_silica_eV": -0.016, "slab_gap_eV": 0.616, "highest_filled_state_shares": {"O": 0.95, "Si": 0.0, "Hf": 0.05, "U": 0.0, "Al": 0.0}, "lowest_empty_state_shares": {"O": 0.11, "Si": 0.0, "Hf": 0.0, "U": 0.89, "Al": 0.0}, "threshold_shift_V": -1.592, "largest_force_left_eV_per_angstrom": 0.485, "dopants": {"Al": {"effective_coordination_number": 4.02, "oxygen_bond_angstrom": 1.79, "share_of_its_oxygens_on_Si": 0.44, "share_of_its_oxygens_on_Hf": 0.11}, "U": {"effective_coordination_number": 4.5, "oxygen_bond_angstrom": 2.006, "share_of_its_oxygens_on_Si": 0.28, "share_of_its_oxygens_on_Hf": 0.45}}, "Si_O_Si_bridges": 42, "oxygens_on_one_Si": 12, "O_O_bonds": 0}, "structure_from_the_learned_potentials": {"cell_angstrom": [10.5, 10.5, 30.0], "elements": "O O O Si O Si O Si O O O Si Si O Si O Si O O Si O O O Si Si O O O Si Si O Si O Si O Si O Si O Si O O Si O Si O O O O Si O O O O O O O O O O Si O Si O Si O O O O O Si O Hf Hf O Hf O O O O O O Hf O Hf Hf O Hf O Hf O O O O O Hf Hf Hf O O Hf O Hf O O O O Hf Hf O O O Hf O O O Hf O O Hf O O O Hf O O O O O O Hf O Hf O O O Hf O O Hf O O Hf O O O U O O O Al O O U U O O U O O U O O O O Al O O O U O O O", "tags": "11101001101000111110100100000011100101010110010010110101001111001000111022211212212212111122111211121212112121212212112221222121211121221212122111111111111111111111111111111", "positions_angstrom": [[2.724, 5.866, 10.023], [7.001, 2.311, 19.108], [4.49, 0.134, 9.803], [3.048, 6.274, 8.508], [5.857, 5.822, 9.934], [3.704, 4.766, 6.042], [3.866, 1.414, 7.553], [4.304, 0.116, 11.418], [0.832, 7.86, 12.253], [5.513, 8.206, 5.428], [4.272, 4.3, 11.63], [8.765, 9.824, 6.36], [5.03, 0.634, 8.37], [2.208, 0.648, 5.604], [1.528, 9.192, 11.66], [3.049, 9.7, 11.905], [5.714, 7.206, 9.08], [9.016, 7.286, 10.844], [8.327, 1.608, 9.928], [8.962, 6.721, 6.552], [7.111, 5.637, 12.209], [8.94, 5.704, 7.831], [10.147, 10.12, 5.516], [2.919, 5.439, 14.2], [7.987, 1.631, 8.347], [7.657, 6.452, 5.581], [0.04, 3.918, 8.989], [5.44, 9.821, 7.478], [5.764, 9.775, 5.871], [8.961, 4.293, 8.628], [0.58, 10.403, 12.24], [5.128, 3.04, 12.14], [0.363, 0.862, 9.712], [3.611, 1.467, 5.952], [2.461, 5.691, 5.44], [7.925, 5.684, 13.652], [8.666, 0.412, 7.55], [8.25, 8.607, 10.391], [1.766, 6.825, 7.686], [0.443, 9.857, 9.098], [6.324, 6.992, 7.625], [8.183, 4.56, 9.988], [2.849, 4.926, 11.32], [6.371, 1.542, 8.42], [6.106, 6.777, 6.02], [8.177, 9.64, 11.658], [8.414, 3.063, 7.698], [5.112, 5.533, 5.616], [1.421, 8.999, 10.043], [1.471, 6.856, 6.077], [6.757, 8.3, 9.782], [9.387, 9.359, 9.442], [4.819, 0.511, 5.276], [2.586, 5.808, 12.66], [8.879, 8.308, 6.957], [1.897, 3.66, 10.954], [3.632, 4.993, 7.663], [3.628, 3.132, 5.63], [4.415, 5.754, 14.864], [5.43, 0.687, 14.613], [10.097, 6.825, 11.981], [4.22, 0.584, 20.811], [1.202, 9.896, 6.022], [1.726, 8.403, 5.543], [6.838, 4.857, 10.845], [1.096, 9.805, 7.627], [4.09, 7.516, 8.706], [7.354, 10.024, 5.544], [6.404, 3.302, 11.16], [4.295, 7.578, 20.61], [0.351, 4.012, 10.66], [10.402, 6.494, 5.81], [4.099, 9.362, 24.29], [9.356, 9.357, 24.302], [5.246, 0.609, 24.724], [3.094, 9.366, 20.557], [1.7, 4.097, 21.044], [0.32, 2.357, 22.906], [4.51, 2.318, 19.027], [5.572, 5.861, 22.905], [5.242, 4.112, 24.719], [4.252, 4.103, 20.777], [4.095, 5.859, 24.29], [8.102, 2.357, 22.719], [5.751, 4.0, 19.334], [1.437, 0.609, 23.188], [6.971, 5.739, 19.147], [0.428, 7.721, 19.282], [1.681, 0.703, 21.015], [0.352, 4.161, 19.426], [0.323, 9.359, 22.907], [8.097, 5.861, 22.718], [0.621, 0.863, 17.204], [0.376, 4.088, 17.278], [9.827, 5.917, 19.153], [1.432, 7.608, 23.184], [5.704, 0.637, 19.376], [3.092, 2.351, 20.528], [6.922, 9.368, 19.117], [2.806, 0.614, 24.663], [0.377, 0.583, 19.332], [10.499, 7.604, 24.717], [3.138, 5.808, 20.576], [5.242, 7.61, 24.721], [3.244, 1.632, 16.105], [6.918, 0.606, 21.068], [8.06, 0.61, 24.681], [8.367, 5.916, 20.617], [4.096, 2.359, 24.292], [3.068, 4.163, 16.809], [2.845, 5.856, 22.701], [8.614, 1.414, 13.091], [1.433, 4.107, 23.185], [2.851, 9.37, 22.702], [1.839, 6.036, 15.188], [5.577, 9.362, 22.91], [8.361, 2.349, 20.611], [8.106, 9.879, 14.985], [2.802, 4.11, 24.658], [9.354, 2.355, 24.302], [0.317, 5.856, 22.902], [6.472, 7.4, 17.197], [8.057, 7.61, 24.675], [6.687, 4.11, 23.201], [10.499, 4.106, 24.72], [1.896, 5.692, 19.023], [2.849, 2.357, 22.701], [9.422, 4.136, 20.908], [2.803, 7.611, 24.653], [6.942, 7.59, 21.011], [8.333, 9.335, 20.596], [1.808, 2.447, 18.934], [9.351, 5.855, 24.301], [4.467, 5.767, 18.832], [8.056, 4.108, 24.675], [8.106, 9.367, 22.72], [2.508, 6.316, 17.066], [0.003, 0.606, 24.722], [1.748, 7.575, 20.982], [6.691, 0.61, 23.205], [9.805, 2.387, 19.152], [5.576, 2.359, 22.911], [6.686, 7.61, 23.202], [4.059, 7.599, 16.796], [4.394, 9.404, 18.883], [9.46, 7.657, 20.886], [5.677, 7.562, 18.947], [5.532, 0.287, 17.16], [9.27, 6.6, 13.333], [9.723, 9.372, 19.029], [5.596, 7.049, 15.58], [2.747, 9.515, 15.256], [0.304, 2.616, 14.77], [4.58, 3.422, 15.552], [9.548, 0.899, 11.358], [1.738, 9.467, 19.151], [10.07, 3.024, 11.75], [4.15, 9.991, 16.216], [7.002, 6.364, 14.744], [8.452, 4.206, 13.98], [1.36, 2.566, 16.612], [4.307, 1.666, 11.883], [9.442, 0.579, 20.848], [5.59, 9.932, 12.154], [0.159, 5.486, 11.275], [9.512, 2.93, 13.656], [5.49, 8.675, 14.856], [5.811, 3.73, 16.929], [1.056, 7.503, 17.415], [6.808, 10.049, 13.777], [6.901, 4.038, 21.061], [3.037, 3.764, 14.257], [5.584, 3.164, 13.685]]}, "structure_after_r2SCAN": {"cell_angstrom": [10.5, 10.5, 30.0], "elements": "O O O Si O Si O Si O O O Si Si O Si O Si O O Si O O O Si Si O O O Si Si O Si O Si O Si O Si O Si O O Si O Si O O O O Si O O O O O O O O O O Si O Si O Si O O O O O Si O Hf Hf O Hf O O O O O O Hf O Hf Hf O Hf O Hf O O O O O Hf Hf Hf O O Hf O Hf O O O O Hf Hf O O O Hf O O O Hf O O Hf O O O Hf O O O O O O Hf O Hf O O O Hf O O Hf O O Hf O O O U O O O Al O O U U O O U O O U O O O O Al O O O U O O O", "tags": "11101001101000111110100100000011100101010110010010110101001111001000111022211212212212111122111211121212112121212212112221222121211121221212122111111111111111111111111111111", "positions_angstrom": [[2.689, 5.838, 9.998], [6.61, 2.005, 18.859], [4.484, 0.097, 9.783], [3.048, 6.274, 8.508], [5.841, 5.782, 9.892], [3.704, 4.766, 6.042], [3.866, 1.414, 7.553], [4.339, 0.011, 11.408], [0.844, 7.765, 12.263], [5.513, 8.206, 5.428], [4.264, 4.203, 11.493], [8.765, 9.824, 6.36], [5.03, 0.634, 8.37], [2.208, 0.648, 5.604], [1.528, 9.098, 11.661], [3.03, 9.649, 11.889], [5.707, 7.188, 9.076], [9.021, 7.282, 10.862], [8.357, 1.592, 9.918], [8.962, 6.721, 6.552], [7.079, 5.574, 12.162], [8.94, 5.704, 7.831], [10.147, 10.12, 5.516], [2.85, 5.241, 14.103], [7.987, 1.631, 8.347], [7.657, 6.452, 5.581], [0.04, 3.918, 8.989], [5.44, 9.821, 7.478], [5.764, 9.775, 5.871], [8.961, 4.293, 8.628], [0.531, 10.278, 12.242], [5.125, 2.967, 12.051], [0.379, 0.794, 9.76], [3.611, 1.467, 5.952], [2.461, 5.691, 5.44], [7.87, 5.607, 13.612], [8.666, 0.412, 7.55], [8.25, 8.577, 10.353], [1.766, 6.825, 7.686], [0.458, 9.798, 9.1], [6.324, 6.992, 7.625], [8.183, 4.548, 9.98], [2.845, 4.858, 11.256], [6.371, 1.542, 8.42], [6.106, 6.777, 6.02], [8.152, 9.674, 11.556], [8.414, 3.063, 7.698], [5.112, 5.533, 5.616], [1.412, 8.916, 10.042], [1.471, 6.856, 6.077], [6.767, 8.264, 9.755], [9.4, 9.318, 9.406], [4.819, 0.511, 5.276], [2.617, 5.749, 12.589], [8.879, 8.308, 6.957], [1.87, 3.603, 10.926], [3.632, 4.993, 7.663], [3.628, 3.132, 5.63], [4.3, 5.532, 14.846], [5.404, 0.714, 14.347], [10.077, 6.77, 11.997], [3.843, 0.278, 20.585], [1.202, 9.896, 6.022], [1.726, 8.403, 5.543], [6.807, 4.806, 10.798], [1.096, 9.805, 7.627], [4.09, 7.516, 8.706], [7.354, 10.024, 5.544], [6.398, 3.24, 11.072], [3.873, 7.306, 20.294], [0.33, 3.973, 10.648], [10.402, 6.494, 5.81], [3.68, 9.045, 24.036], [8.937, 9.04, 24.048], [4.827, 0.292, 24.47], [2.674, 9.097, 20.312], [1.305, 3.753, 20.8], [-0.1, 2.04, 22.651], [4.105, 2.017, 18.779], [5.152, 5.544, 22.651], [4.823, 3.795, 24.465], [3.872, 3.806, 20.536], [3.676, 5.542, 24.035], [7.683, 2.041, 22.465], [5.363, 3.689, 19.089], [1.018, 0.292, 22.933], [6.583, 5.415, 18.905], [0.018, 7.452, 19.033], [1.292, 0.401, 20.758], [-0.033, 3.841, 19.181], [-0.097, 9.042, 22.653], [7.678, 5.544, 22.464], [0.274, 0.564, 16.945], [0.078, 3.72, 17.027], [9.479, 5.615, 18.902], [1.012, 7.291, 22.929], [5.318, 0.357, 19.144], [2.709, 2.044, 20.32], [6.494, 9.086, 18.892], [2.386, 0.297, 24.408], [-0.028, 0.291, 19.086], [10.08, 7.287, 24.463], [2.742, 5.484, 20.351], [4.822, 7.293, 24.466], [2.995, 1.283, 15.813], [6.537, 0.306, 20.81], [7.641, 0.293, 24.426], [7.996, 5.59, 20.37], [3.677, 2.042, 24.038], [2.874, 3.759, 16.604], [2.426, 5.539, 22.446], [8.587, 1.341, 13.073], [1.014, 3.79, 22.93], [2.431, 9.053, 22.448], [1.691, 5.696, 15.074], [5.158, 9.045, 22.656], [7.964, 2.048, 20.371], [8.099, 9.023, 14.42], [2.383, 3.794, 24.404], [8.934, 2.038, 24.048], [-0.102, 5.539, 22.648], [6.307, 7.177, 17.062], [7.637, 7.293, 24.421], [6.268, 3.793, 22.947], [10.08, 3.789, 24.465], [1.585, 5.191, 18.772], [2.43, 2.04, 22.447], [9.042, 3.83, 20.659], [2.384, 7.294, 24.398], [6.516, 7.272, 20.711], [7.937, 9.054, 20.352], [1.427, 2.09, 18.691], [8.932, 5.538, 24.047], [4.077, 5.46, 18.546], [7.636, 3.792, 24.421], [7.686, 9.05, 22.465], [2.342, 5.944, 16.969], [-0.416, 0.29, 24.468], [1.343, 7.251, 20.688], [6.272, 0.294, 22.95], [9.399, 2.082, 18.897], [5.157, 2.043, 22.657], [6.267, 7.294, 22.948], [3.881, 7.335, 16.717], [3.946, 9.231, 18.561], [9.043, 7.36, 20.63], [5.347, 7.245, 18.741], [5.253, 0.059, 16.89], [9.23, 6.505, 13.324], [9.302, 9.076, 18.751], [5.469, 6.858, 15.469], [2.388, 9.094, 15.27], [0.263, 2.416, 14.566], [4.41, 3.06, 15.365], [9.529, 0.822, 11.367], [1.319, 9.195, 18.907], [10.026, 2.969, 11.715], [3.759, 9.623, 16.245], [6.886, 6.254, 14.652], [8.4, 4.131, 13.948], [1.149, 2.234, 16.452], [4.332, 1.572, 11.862], [9.061, 0.271, 20.601], [5.58, 9.754, 12.096], [0.133, 5.431, 11.283], [9.464, 2.892, 13.563], [5.298, 8.556, 14.847], [5.583, 3.497, 16.75], [0.922, 7.158, 17.288], [6.682, 9.946, 13.899], [6.519, 3.725, 20.798], [2.981, 3.563, 13.998], [5.571, 3.17, 13.594]]}, "run_times": ["melt and quench of 2 cells with the learned potential PET-MAD, 64 runs (173 atoms): 2,999 to 6,741 s each on 4 vCPUs (AMD EPYC, Intel Xeon).", "r²SCAN relaxation, 126 runs (173 atoms): 633 to 6,068 s each on 16 vCPUs (AMD EPYC, Intel Xeon).", "HSE06 single point, 4 runs (173 atoms): 687 to 966 s each on 16 vCPUs (AMD EPYC, Intel Xeon)."]}